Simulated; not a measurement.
{"formula": "Sr2InSn", "space_group": "P2_1/m", "property": "Mössbauer parameters", "of": {"nucleus": "119Sn"}, "method": {"name": "r²SCAN", "program": "dft", "known_error": "In our tests its isomer shifts missed 27 measured ones by 0.12 mm/s on average, and its splittings were typically a quarter off, and too large for tin(II)."}, "notes": ["The parameters are for atoms at rest. Velocities are for the γ ray of 23.87 keV. The splitting has the sign of eQVzz, for the excited level's tabulated quadrupole moment Q of −132 mb (Stone, IAEA, INDC(NDS)-0833, 2021).", "The isomer shift is against CaSnO₃ or SnO₂, from the density at the nucleus by a straight line that is fitted to the measured shifts of 27 sites. How well it ranks similar crystals hasn't been tested.", "Spin–orbit coupling is left out, which can move the gradients at and beside In and Sn. In our tests it moved some heavy elements' by next to nothing, and Bi's in Bi₂Se₃ by over half."], "structure": {"cell": {"a": 6.638, "b": 4.674, "c": 9.649, "beta": 107.77}, "sites": [["Sr", "2e", 0.2044, 0.25, 0.4285], ["Sr", "2e", 0.7123, 0.25, 0.9327], ["In", "2e", 0.6341, 0.25, 0.2875], ["Sn", "2e", 0.1438, 0.25, 0.7864]], "relaxed_in": "r²SCAN", "starting_structure": "a calculated one from the Alexandria database"}, "values": {"sites": {"Sn": {"isomer_shift_mm_per_s": 1.93, "quadrupole_splitting_mm_per_s": -0.36, "Vzz_1e21_V_per_m2": 4.24, "asymmetry": 0.39, "Vzz_axis": "along b"}}}, "ground_state": {"method": "r²SCAN", "program": "dft", "energy_above_hull_meV_per_atom": 11, "magnetic_order": "none"}, "notes_on_the_results": {"notes": ["By Löwdin's projections, Sn's valence shell holds 1.31 s and 3.07 p electrons, of which the p orbital along the axis of Vzz holds 0.92 electrons, and the two across it 1.07 each on average. These counts move charge from anions to cations, so they compare only between sites with like neighbours, and to about 0.03 electron. In our tests an imbalance of under 0.2 electron followed the gradient poorly. In a few test crystals an s electron was worth about +3.6 mm/s of shift, and a p electron −0.4."]}, "run_times": {"this_property": ["r²SCAN single point with electric field gradients, 2 runs (8 atoms): 16 s (630 k-points) and 31 s (1,386 k-points) on 16 vCPUs (AMD EPYC).", "r²SCAN single point (8 atoms, 320 k-points): 20 s on 16 vCPUs (AMD EPYC).", "Together these used 18 vCPU-minutes."]}}